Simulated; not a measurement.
{"material": "amorphous Ba₀.₈Ga₀.₂O₀.₉₄N₀.₁ on 4H-SiC", "family": "amorphous insulators on GaN and silicon carbide", "design": {"channel": "4H-SiC", "host": "Ba", "guest": "Ga", "share": 0.2, "nitrogen": 0.1}, "what": "one periodic stack of amorphous Ba₀.₈Ga₀.₂O₀.₉₄N₀.₁ and 4H-SiC(0001), with two interfaces", "formula": "Ba36Ga9C120H24N5O54Si120", "method": "Quenched from the melt with the learned potential PET-MAD, and partly relaxed in r²SCAN with the channel's inner planes held. The barriers use this stack's line-up, HSE06 edges for the channel, and dielectric-dependent PBE0 edges for the vibrating glass. The channel is two mirrored halves, whose backs are capped with hydrogen and face each other across a gap.", "check_against_measurements": {"summary": "Barriers for holes were compared with 18 photoemission values from three groups, mostly of simple oxides on GaN. A change of insulator within one group's values was 0.63 eV off, against 1.03 eV for predicting no change, but among the metal oxides alone it was hardly better than predicting no change. Barriers for electrons failed the same check (1.6 eV off, no better than no change), and oxynitrides, the interface's own dipole and the other properties are unchecked.", "properties": {"barrier for holes": {"bar": "missed, with an error in a change of 0.63 eV, where 0.5 was allowed and predicting no change gives 1.03", "least_change_taken_as_resolved": "0.65 eV"}}, "failed": {"barrier for electrons": "an error in a change of 1.63 eV, against a bar of 0.50 and 1.60 for predicting no change"}}, "known_limit": "Against 12 measured cases on GaN and SiC, ten of this method's conduction edges were within about 0.8 eV, as often high as low. MgO's was about 3 eV too low, and that of an oxide of Al and Ti 1.5 eV too high. So a change in the barrier for electrons between insulators was no better than predicting none.", "caveats": ["By our own rule, a cell is partly crystallised if its cations' strongest Bragg peak is over half a perfect crystal's. Glassy ones have 0.15 to 0.4 of it, and some lie between.", "The hybrid's gaps of these glasses can miss those of real films by about 2 eV either way. Silica's is 9.9 eV against a measured 8.9 (Afanas'ev and Stesmans, 2000), and MgO's barriers on GaN are 2.3 eV for holes and 0.1 for electrons, against a measured 1.2 and 2.8 (Supardan and colleagues, 2019)."], "quench_ps": 13.8, "partly_crystallised": false, "strongest_bragg_peak_of_the_cations": 0.215, "barriers_ev": {"electrons": 0.255, "holes": -0.447}, "r2scan_gap_at_one_k_point_ev": 0.39, "largest_force_left_ev_angstrom": 0.097, "structure_from_learned_potential": {"lattice_angstrom": [[9.228, 5.328, 0.0], [-9.228, 5.328, 0.0], [0.0, 0.0, 52.806]], "sites_fractional": [["Si", 0.0128, 0.5016, 0.5208], ["Si", 0.1693, 0.8365, 0.5207], ["Si", 0.9955, 1.0, 0.5196], ["Si", 0.1627, 0.3307, 0.5087], ["Si", 0.3327, 0.6693, 0.5102], ["Si", 0.3334, 0.1681, 0.521], ["Si", 0.4956, 0.4991, 0.5211], ["Si", 0.6665, 0.8321, 0.5217], ["Si", 0.4993, 0.0031, 0.5204], ["Si", 0.6662, 0.3348, 0.5209], ["Si", 0.8342, 0.6654, 0.5221], ["Si", 0.832, 0.166, 0.52], ["C", 0.1663, 0.6695, 0.5063], ["C", 0.3334, 0.0023, 0.5077], ["C", 0.1659, 0.165, 0.5069], ["C", 0.3315, 0.5, 0.5061], ["C", 0.5012, 0.8348, 0.5075], ["C", 0.4985, 0.3349, 0.5081], ["C", 0.6649, 0.6643, 0.5088], ["C", 0.8304, 0.9994, 0.5073], ["C", 0.6668, 0.1677, 0.508], ["C", 0.8399, 0.5006, 0.5092], ["C", 0.0001, 0.8343, 0.5085], ["C", 0.9965, 0.3318, 0.5063], ["Si", 0.1652, 0.6677, 0.4704], ["Si", 0.3337, 0.0011, 0.472], ["Si", 0.1664, 0.1647, 0.4705], ["Si", 0.3345, 0.5002, 0.4695], ["Si", 0.5015, 0.8351, 0.4709], ["Si", 0.5008, 0.3337, 0.4722], ["Si", 0.6674, 0.6661, 0.4725], ["Si", 0.8321, 0.9989, 0.4718], ["Si", 0.6662, 0.1668, 0.472], ["Si", 0.8343, 0.5003, 0.4726], ["Si", 0.9993, 0.8331, 0.4723], ["Si", 0.9972, 0.3326, 0.4703], ["C", 0.1667, 0.5, 0.4595], ["C", 0.3333, 0.8333, 0.4595], ["C", 0.1667, 1.0, 0.4595], ["C", 0.3333, 0.3333, 0.4595], ["C", 0.5, 0.6667, 0.4595], ["C", 0.5, 0.1667, 0.4595], ["C", 0.6667, 0.5, 0.4595], ["C", 0.8333, 0.8333, 0.4595], ["C", 0.6667, 1.0, 0.4595], ["C", 0.8333, 0.3333, 0.4595], ["C", 0.0, 0.6667, 0.4595], ["C", 0.0, 0.1667, 0.4595], ["Si", 0.1667, 0.5, 0.4236], ["Si", 0.3333, 0.8333, 0.4236], ["Si", 0.1667, 1.0, 0.4236], ["Si", 0.3333, 0.3333, 0.4236], ["Si", 0.5, 0.6667, 0.4236], ["Si", 0.5, 0.1667, 0.4236], ["Si", 0.6667, 0.5, 0.4236], ["Si", 0.8333, 0.8333, 0.4236], ["Si", 0.6667, 1.0, 0.4236], ["Si", 0.8333, 0.3333, 0.4236], ["Si", 0.0, 0.6667, 0.4236], ["Si", 0.0, 0.1667, 0.4236], ["C", 0.1667, 0.6667, 0.4117], ["C", 0.3333, 0.0, 0.4117], ["C", 0.1667, 0.1667, 0.4117], ["C", 0.3333, 0.5, 0.4117], ["C", 0.5, 0.8333, 0.4117], ["C", 0.5, 0.3333, 0.4117], ["C", 0.6667, 0.6667, 0.4117], ["C", 0.8333, 0.0, 0.4117], ["C", 0.6667, 0.1667, 0.4117], ["C", 0.8333, 0.5, 0.4117], ["C", 0.0, 0.8333, 0.4117], ["C", 0.0, 0.3333, 0.4117], ["Si", 0.1667, 0.6667, 0.3759], ["Si", 0.3333, 0.0, 0.3759], ["Si", 0.1667, 0.1667, 0.3759], ["Si", 0.3333, 0.5, 0.3759], ["Si", 0.5, 0.8333, 0.3759], ["Si", 0.5, 0.3333, 0.3759], ["Si", 0.6667, 0.6667, 0.3759], ["Si", 0.8333, 0.0, 0.3759], ["Si", 0.6667, 0.1667, 0.3759], ["Si", 0.8333, 0.5, 0.3759], ["Si", 0.0, 0.8333, 0.3759], ["Si", 0.0, 0.3333, 0.3759], ["C", 1.0, 0.5, 0.3641], ["C", 0.1667, 0.8333, 0.3641], ["C", 0.0, 0.0, 0.3641], ["C", 0.1667, 0.3333, 0.3641], ["C", 0.3333, 0.6667, 0.3641], ["C", 0.3333, 0.1667, 0.3641], ["C", 0.5, 0.5, 0.3641], ["C", 0.6667, 0.8333, 0.3641], ["C", 0.5, 1.0, 0.3641], ["C", 0.6667, 0.3333, 0.3641], ["C", 0.8333, 0.6667, 0.3641], ["C", 0.8333, 0.1667, 0.3641], ["Si", 1.0, 0.5, 0.3282], ["Si", 0.1667, 0.8333, 0.3282], ["Si", 0.0, 0.0, 0.3282], ["Si", 0.1667, 0.3333, 0.3282], ["Si", 0.3333, 0.6667, 0.3282], ["Si", 0.3333, 0.1667, 0.3282], ["Si", 0.5, 0.5, 0.3282], ["Si", 0.6667, 0.8333, 0.3282], ["Si", 0.5, 1.0, 0.3282], ["Si", 0.6667, 0.3333, 0.3282], ["Si", 0.8333, 0.6667, 0.3282], ["Si", 0.8333, 0.1667, 0.3282], ["C", 0.1667, 0.6667, 0.3163], ["C", 0.3333, 0.0, 0.3163], ["C", 0.1667, 0.1667, 0.3163], ["C", 0.3333, 0.5, 0.3163], ["C", 0.5, 0.8333, 0.3163], ["C", 0.5, 0.3333, 0.3163], ["C", 0.6667, 0.6667, 0.3163], ["C", 0.8333, 0.0, 0.3163], ["C", 0.6667, 0.1667, 0.3163], ["C", 0.8333, 0.5, 0.3163], ["C", 0.0, 0.8333, 0.3163], ["C", 0.0, 0.3333, 0.3163], ["H", 0.1667, 0.6667, 0.296], ["H", 0.3333, 0.0, 0.296], ["H", 0.1667, 0.1667, 0.296], ["H", 0.3333, 0.5, 0.296], ["H", 0.5, 0.8333, 0.296], ["H", 0.5, 0.3333, 0.296], ["H", 0.6667, 0.6667, 0.296], ["H", 0.8333, 0.0, 0.296], ["H", 0.6667, 0.1667, 0.296], ["H", 0.8333, 0.5, 0.296], ["H", 0.0, 0.8333, 0.296], ["H", 0.0, 0.3333, 0.296], ["Si", 0.9996, 0.5045, 0.9977], ["Si", 0.1638, 0.8319, 0.9984], ["Si", 0.995, 0.9959, 0.9976], ["Si", 0.1741, 0.3345, 0.998], ["Si", 0.3329, 0.6686, 0.998], ["Si", 0.3303, 0.1653, 0.0092], ["Si", 0.4988, 0.5045, 0.0092], ["Si", 0.6656, 0.8399, 0.9983], ["Si", 0.502, 0.0045, 0.9999], ["Si", 0.6681, 0.3358, 0.9993], ["Si", 0.8292, 0.6648, 0.9982], ["Si", 0.8357, 0.1708, 0.999], ["C", 0.1672, 0.6683, 0.0111], ["C", 0.3332, 0.9996, 0.0123], ["C", 0.163, 0.1649, 0.012], ["C", 0.3312, 0.5018, 0.0125], ["C", 0.4984, 0.8359, 0.0112], ["C", 0.5001, 0.3353, 0.0121], ["C", 0.6665, 0.6712, 0.012], ["C", 0.8337, 0.0026, 0.0111], ["C", 0.6682, 0.1703, 0.0119], ["C", 0.8312, 0.5005, 0.0114], ["C", 0.9971, 0.832, 0.0108], ["C", 0.0053, 0.3366, 0.0101], ["Si", 0.1663, 0.6669, 0.0468], ["Si", 0.3328, 0.9981, 0.0485], ["Si", 0.1639, 0.1657, 0.0483], ["Si", 0.3315, 0.5009, 0.0485], ["Si", 0.4999, 0.8341, 0.0471], ["Si", 0.5013, 0.3337, 0.0492], ["Si", 0.668, 0.6691, 0.0483], ["Si", 0.8332, 0.0004, 0.047], ["Si", 0.6682, 0.1674, 0.0475], ["Si", 0.8342, 0.5003, 0.0471], ["Si", 0.9991, 0.8323, 0.0468], ["Si", 0.0009, 0.3342, 0.0466], ["C", 0.1667, 0.5, 0.0595], ["C", 0.3333, 0.8333, 0.0595], ["C", 0.1667, 1.0, 0.0595], ["C", 0.3333, 0.3333, 0.0595], ["C", 0.5, 0.6667, 0.0595], ["C", 0.5, 0.1667, 0.0595], ["C", 0.6667, 0.5, 0.0595], ["C", 0.8333, 0.8333, 0.0595], ["C", 0.6667, 1.0, 0.0595], ["C", 0.8333, 0.3333, 0.0595], ["C", 0.0, 0.6667, 0.0595], ["C", 0.0, 0.1667, 0.0595], ["Si", 0.1667, 0.5, 0.0954], ["Si", 0.3333, 0.8333, 0.0954], ["Si", 0.1667, 1.0, 0.0954], ["Si", 0.3333, 0.3333, 0.0954], ["Si", 0.5, 0.6667, 0.0954], ["Si", 0.5, 0.1667, 0.0954], ["Si", 0.6667, 0.5, 0.0954], ["Si", 0.8333, 0.8333, 0.0954], ["Si", 0.6667, 1.0, 0.0954], ["Si", 0.8333, 0.3333, 0.0954], ["Si", 0.0, 0.6667, 0.0954], ["Si", 0.0, 0.1667, 0.0954], ["C", 0.1667, 0.6667, 0.1073], ["C", 0.3333, 0.0, 0.1073], ["C", 0.1667, 0.1667, 0.1073], ["C", 0.3333, 0.5, 0.1073], ["C", 0.5, 0.8333, 0.1073], ["C", 0.5, 0.3333, 0.1073], ["C", 0.6667, 0.6667, 0.1073], ["C", 0.8333, 0.0, 0.1073], ["C", 0.6667, 0.1667, 0.1073], ["C", 0.8333, 0.5, 0.1073], ["C", 0.0, 0.8333, 0.1073], ["C", 0.0, 0.3333, 0.1073], ["Si", 0.1667, 0.6667, 0.1431], ["Si", 0.3333, 0.0, 0.1431], ["Si", 0.1667, 0.1667, 0.1431], ["Si", 0.3333, 0.5, 0.1431], ["Si", 0.5, 0.8333, 0.1431], ["Si", 0.5, 0.3333, 0.1431], ["Si", 0.6667, 0.6667, 0.1431], ["Si", 0.8333, 0.0, 0.1431], ["Si", 0.6667, 0.1667, 0.1431], ["Si", 0.8333, 0.5, 0.1431], ["Si", 0.0, 0.8333, 0.1431], ["Si", 0.0, 0.3333, 0.1431], ["C", 1.0, 0.5, 0.1549], ["C", 0.1667, 0.8333, 0.1549], ["C", 0.0, 0.0, 0.1549], ["C", 0.1667, 0.3333, 0.1549], ["C", 0.3333, 0.6667, 0.1549], ["C", 0.3333, 0.1667, 0.1549], ["C", 0.5, 0.5, 0.1549], ["C", 0.6667, 0.8333, 0.1549], ["C", 0.5, 1.0, 0.1549], ["C", 0.6667, 0.3333, 0.1549], ["C", 0.8333, 0.6667, 0.1549], ["C", 0.8333, 0.1667, 0.1549], ["Si", 1.0, 0.5, 0.1907], ["Si", 0.1667, 0.8333, 0.1907], ["Si", 0.0, 0.0, 0.1907], ["Si", 0.1667, 0.3333, 0.1907], ["Si", 0.3333, 0.6667, 0.1907], ["Si", 0.3333, 0.1667, 0.1907], ["Si", 0.5, 0.5, 0.1907], ["Si", 0.6667, 0.8333, 0.1907], ["Si", 0.5, 1.0, 0.1907], ["Si", 0.6667, 0.3333, 0.1907], ["Si", 0.8333, 0.6667, 0.1907], ["Si", 0.8333, 0.1667, 0.1907], ["C", 0.1667, 0.6667, 0.2027], ["C", 0.3333, 0.0, 0.2027], ["C", 0.1667, 0.1667, 0.2027], ["C", 0.3333, 0.5, 0.2027], ["C", 0.5, 0.8333, 0.2027], ["C", 0.5, 0.3333, 0.2027], ["C", 0.6667, 0.6667, 0.2027], ["C", 0.8333, 0.0, 0.2027], ["C", 0.6667, 0.1667, 0.2027], ["C", 0.8333, 0.5, 0.2027], ["C", 0.0, 0.8333, 0.2027], ["C", 0.0, 0.3333, 0.2027], ["H", 0.1667, 0.6667, 0.2229], ["H", 0.3333, 0.0, 0.2229], ["H", 0.1667, 0.1667, 0.2229], ["H", 0.3333, 0.5, 0.2229], ["H", 0.5, 0.8333, 0.2229], ["H", 0.5, 0.3333, 0.2229], ["H", 0.6667, 0.6667, 0.2229], ["H", 0.8333, 0.0, 0.2229], ["H", 0.6667, 0.1667, 0.2229], ["H", 0.8333, 0.5, 0.2229], ["H", 0.0, 0.8333, 0.2229], ["H", 0.0, 0.3333, 0.2229], ["Ba", 0.7039, 0.4013, 0.651], ["O", 0.4537, 0.496, 0.5506], ["Ba", 0.6297, 0.2937, 0.8831], ["O", 0.1833, 0.1915, 0.7225], ["O", 0.8325, 0.5262, 0.7584], ["Ba", 0.9965, 0.2568, 0.8574], ["Ba", 0.9898, 0.3012, 0.6336], ["N", 0.7034, 0.6794, 0.7933], ["O", 0.6582, 0.3327, 0.5512], ["O", 0.2656, 0.9533, 0.612], ["Ba", 0.947, 0.1236, 0.7001], ["Ba", 0.1152, 0.6367, 0.7533], ["Ga", 0.8545, 0.6731, 0.7798], ["O", 0.8249, 0.1765, 0.9679], ["Ba", 0.2655, 0.112, 0.95], ["Ba", 0.6324, 0.6426, 0.5856], ["O", 0.8736, 0.0143, 0.5992], ["O", 0.571, 0.6717, 0.8593], ["N", 0.6401, 0.7535, 0.6841], ["O", 0.2203, 0.9613, 0.916], ["O", 0.5477, 0.3961, 0.8369], ["Ba", 0.5737, 0.8062, 0.7716], ["Ba", 0.8221, 0.99, 0.929], ["Ba", 0.6701, 0.9945, 0.6328], ["O", 0.0519, 0.4334, 0.7202], ["O", 0.4949, 0.9949, 0.5507], ["Ba", 0.3966, 0.5353, 0.8182], ["O", 0.0052, 0.007, 0.9674], ["Ga", 0.0128, 0.486, 0.6879], ["O", 0.2304, 0.2437, 0.8448], ["Ba", 0.0646, 0.3911, 0.935], ["O", 0.4417, 0.3258, 0.6618], ["Ba", 0.761, 0.2845, 0.7273], ["Ba", 0.434, 0.8094, 0.8622], ["O", 0.5958, 0.5047, 0.9034], ["O", 0.493, 0.9525, 0.6756], ["O", 0.5011, 0.0227, 0.9692], ["O", 0.9628, 0.0852, 0.655], ["N", 0.6595, 0.8394, 0.5535], ["Ba", 0.3657, 0.7528, 0.5724], ["Ga", 0.6533, 0.6937, 0.8914], ["Ga", 0.664, 0.1777, 0.9532], ["O", 0.1668, 0.5176, 0.6666], ["Ba", 0.0366, 0.8657, 0.5845], ["O", 0.3133, 0.1693, 0.5511], ["O", 0.2112, 0.5311, 0.8574], ["Ga", 0.3826, 0.2177, 0.8322], ["Ba", 0.1775, 0.3036, 0.5683], ["O", 0.8514, 0.3057, 0.6788], ["Ba", 0.2594, 0.8844, 0.816], ["O", 0.4004, 0.5474, 0.7622], ["O", 0.9952, 0.0188, 0.5502], ["N", 0.9391, 0.6193, 0.6891], ["Ba", 0.4062, 0.5463, 0.6478], ["Ba", 0.7834, 0.6288, 0.8415], ["Ga", 0.5906, 0.8869, 0.6953], ["Ba", 0.3071, 0.4518, 0.7179], ["O", 0.854, 0.1782, 0.5508], ["Ba", 0.3405, 0.4144, 0.8821], ["O", 0.671, 0.9987, 0.7241], ["O", 0.4287, 0.7848, 0.813], ["O", 0.9923, 0.5131, 0.9677], ["O", 0.6643, 0.1452, 0.9202], ["O", 0.1412, 0.6173, 0.9061], ["O", 0.6425, 0.3225, 0.9687], ["Ba", 0.4798, 0.1474, 0.5844], ["Ba", 0.5319, 0.3939, 0.773], ["Ga", 0.0795, 0.5851, 0.8723], ["O", 0.3387, 0.6527, 0.968], ["O", 0.2341, 0.3587, 0.6124], ["O", 0.0622, 0.4992, 0.5499], ["Ba", 0.1243, 0.9817, 0.8762], ["O", 0.8501, 0.8111, 0.8942], ["O", 0.1795, 0.8504, 0.9684], ["O", 0.7191, 0.251, 0.6158], ["O", 0.1762, 0.8213, 0.5507], ["O", 0.3426, 0.1589, 0.7983], ["O", 0.6636, 0.8373, 0.9682], ["O", 0.1435, 0.9259, 0.6727], ["Ba", 0.3758, 0.1261, 0.7004], ["O", 0.5534, 0.7595, 0.9113], ["O", 0.8363, 0.6629, 0.5527], ["O", 0.8011, 0.6555, 0.9685], ["Ba", 0.3697, 0.831, 0.9321], ["O", 0.3973, 0.0829, 0.853], ["Ba", 0.1436, 0.0376, 0.7612], ["Ba", 0.723, 0.6083, 0.7168], ["Ba", 0.8759, 0.8113, 0.653], ["Ga", 0.0874, 0.8012, 0.7006], ["O", 0.21, 0.334, 0.9685], ["Ba", 0.2681, 0.7994, 0.6479], ["Ga", 0.8187, 0.0035, 0.5665], ["O", 0.8206, 0.629, 0.6158], ["O", 0.8913, 0.428, 0.8687], ["O", 0.1014, 0.7469, 0.8555], ["O", 0.0454, 0.784, 0.7865], ["O", 0.4747, 0.7576, 0.6153], ["O", 0.5608, 0.347, 0.7264], ["Ba", 0.8584, 0.4553, 0.5812], ["Ba", 0.5459, 0.5856, 0.9486], ["N", 0.1807, 0.872, 0.7303], ["Ba", 0.9793, 0.7069, 0.9319], ["Ba", 0.2246, 0.1408, 0.6383], ["O", 0.0669, 0.2178, 0.899]]}, "structure_after_r2scan": {"lattice_angstrom": [[9.228, 5.328, 0.0], [-9.228, 5.328, 0.0], [0.0, 0.0, 52.806]], "sites_fractional": [["Si", 0.0129, 0.5014, 0.5207], ["Si", 0.169, 0.8358, 0.5201], ["Si", 0.9963, 0.9989, 0.5193], ["Si", 0.1629, 0.3308, 0.5103], ["Si", 0.3326, 0.6683, 0.511], ["Si", 0.3344, 0.1664, 0.5204], ["Si", 0.4962, 0.4974, 0.5207], ["Si", 0.6667, 0.8313, 0.5217], ["Si", 0.4994, 0.0026, 0.5205], ["Si", 0.6668, 0.334, 0.5209], ["Si", 0.8353, 0.6647, 0.522], ["Si", 0.8325, 0.1651, 0.5199], ["C", 0.1668, 0.6688, 0.5061], ["C", 0.3339, 0.0014, 0.5073], ["C", 0.1667, 0.1653, 0.5068], ["C", 0.332, 0.4994, 0.5059], ["C", 0.5012, 0.834, 0.5076], ["C", 0.4996, 0.3339, 0.5079], ["C", 0.6656, 0.6637, 0.5088], ["C", 0.8311, 0.9987, 0.5072], ["C", 0.6672, 0.1671, 0.5079], ["C", 0.8395, 0.4998, 0.5091], ["C", 0.0001, 0.8335, 0.5081], ["C", 0.9971, 0.3315, 0.5063], ["Si", 0.1656, 0.6676, 0.4705], ["Si", 0.3339, 0.001, 0.472], ["Si", 0.1664, 0.165, 0.4707], ["Si", 0.3342, 0.5001, 0.4696], ["Si", 0.501, 0.8345, 0.4711], ["Si", 0.5011, 0.3335, 0.4722], ["Si", 0.6676, 0.6659, 0.4726], ["Si", 0.8321, 0.9986, 0.4719], ["Si", 0.6662, 0.1667, 0.4722], ["Si", 0.8345, 0.5, 0.4727], ["Si", 0.9992, 0.833, 0.4723], ["Si", 0.9975, 0.3324, 0.4705], ["C", 0.1667, 0.5, 0.4595], ["C", 0.3333, 0.8333, 0.4595], ["C", 0.1667, 1.0, 0.4595], ["C", 0.3333, 0.3333, 0.4595], ["C", 0.5, 0.6667, 0.4595], ["C", 0.5, 0.1667, 0.4595], ["C", 0.6667, 0.5, 0.4595], ["C", 0.8333, 0.8333, 0.4595], ["C", 0.6667, 1.0, 0.4595], ["C", 0.8333, 0.3333, 0.4595], ["C", 0.0, 0.6667, 0.4595], ["C", 0.0, 0.1667, 0.4595], ["Si", 0.1667, 0.5, 0.4236], ["Si", 0.3333, 0.8333, 0.4236], ["Si", 0.1667, 1.0, 0.4236], ["Si", 0.3333, 0.3333, 0.4236], ["Si", 0.5, 0.6667, 0.4236], ["Si", 0.5, 0.1667, 0.4236], ["Si", 0.6667, 0.5, 0.4236], ["Si", 0.8333, 0.8333, 0.4236], ["Si", 0.6667, 1.0, 0.4236], ["Si", 0.8333, 0.3333, 0.4236], ["Si", 0.0, 0.6667, 0.4236], ["Si", 0.0, 0.1667, 0.4236], ["C", 0.1667, 0.6667, 0.4117], ["C", 0.3333, 0.0, 0.4117], ["C", 0.1667, 0.1667, 0.4117], ["C", 0.3333, 0.5, 0.4117], ["C", 0.5, 0.8333, 0.4117], ["C", 0.5, 0.3333, 0.4117], ["C", 0.6667, 0.6667, 0.4117], ["C", 0.8333, 0.0, 0.4117], ["C", 0.6667, 0.1667, 0.4117], ["C", 0.8333, 0.5, 0.4117], ["C", 0.0, 0.8333, 0.4117], ["C", 0.0, 0.3333, 0.4117], ["Si", 0.1667, 0.6667, 0.3759], ["Si", 0.3333, 0.0, 0.3759], ["Si", 0.1667, 0.1667, 0.3759], ["Si", 0.3333, 0.5, 0.3759], ["Si", 0.5, 0.8333, 0.3759], ["Si", 0.5, 0.3333, 0.3759], ["Si", 0.6667, 0.6667, 0.3759], ["Si", 0.8333, 0.0, 0.3759], ["Si", 0.6667, 0.1667, 0.3759], ["Si", 0.8333, 0.5, 0.3759], ["Si", 0.0, 0.8333, 0.3759], ["Si", 0.0, 0.3333, 0.3759], ["C", 1.0, 0.5, 0.3641], ["C", 0.1667, 0.8333, 0.3641], ["C", 0.0, 0.0, 0.3641], ["C", 0.1667, 0.3333, 0.3641], ["C", 0.3333, 0.6667, 0.3641], ["C", 0.3333, 0.1667, 0.3641], ["C", 0.5, 0.5, 0.3641], ["C", 0.6667, 0.8333, 0.3641], ["C", 0.5, 1.0, 0.3641], ["C", 0.6667, 0.3333, 0.3641], ["C", 0.8333, 0.6667, 0.3641], ["C", 0.8333, 0.1667, 0.3641], ["Si", 1.0, 0.5, 0.3282], ["Si", 0.1667, 0.8333, 0.3282], ["Si", 0.0, 0.0, 0.3282], ["Si", 0.1667, 0.3333, 0.3282], ["Si", 0.3333, 0.6667, 0.3282], ["Si", 0.3333, 0.1667, 0.3282], ["Si", 0.5, 0.5, 0.3282], ["Si", 0.6667, 0.8333, 0.3282], ["Si", 0.5, 1.0, 0.3282], ["Si", 0.6667, 0.3333, 0.3282], ["Si", 0.8333, 0.6667, 0.3282], ["Si", 0.8333, 0.1667, 0.3282], ["C", 0.1667, 0.6667, 0.3163], ["C", 0.3333, 0.0, 0.3163], ["C", 0.1667, 0.1667, 0.3163], ["C", 0.3333, 0.5, 0.3163], ["C", 0.5, 0.8333, 0.3163], ["C", 0.5, 0.3333, 0.3163], ["C", 0.6667, 0.6667, 0.3163], ["C", 0.8333, 0.0, 0.3163], ["C", 0.6667, 0.1667, 0.3163], ["C", 0.8333, 0.5, 0.3163], ["C", 0.0, 0.8333, 0.3163], ["C", 0.0, 0.3333, 0.3163], ["H", 0.1667, 0.6667, 0.296], ["H", 0.3333, 0.0, 0.296], ["H", 0.1667, 0.1667, 0.296], ["H", 0.3333, 0.5, 0.296], ["H", 0.5, 0.8333, 0.296], ["H", 0.5, 0.3333, 0.296], ["H", 0.6667, 0.6667, 0.296], ["H", 0.8333, 0.0, 0.296], ["H", 0.6667, 0.1667, 0.296], ["H", 0.8333, 0.5, 0.296], ["H", 0.0, 0.8333, 0.296], ["H", 0.0, 0.3333, 0.296], ["Si", 1.0, 0.502, 0.9976], ["Si", 0.1639, 0.8301, 0.9984], ["Si", 0.996, 0.995, 0.9979], ["Si", 0.1755, 0.3333, 0.9981], ["Si", 0.3328, 0.667, 0.9981], ["Si", 0.3304, 0.1648, 0.0083], ["Si", 0.4989, 0.5032, 0.0088], ["Si", 0.6647, 0.8377, 0.9982], ["Si", 0.5016, 0.0024, 0.9999], ["Si", 0.669, 0.3336, 0.9991], ["Si", 0.83, 0.6635, 0.9982], ["Si", 0.8361, 0.1686, 0.9991], ["C", 0.1669, 0.6664, 0.0111], ["C", 0.3332, 0.999, 0.0121], ["C", 0.1634, 0.1637, 0.0122], ["C", 0.3319, 0.5009, 0.0126], ["C", 0.4982, 0.8345, 0.0113], ["C", 0.5011, 0.3343, 0.0121], ["C", 0.6666, 0.6696, 0.0119], ["C", 0.8334, 0.0006, 0.011], ["C", 0.6684, 0.1684, 0.0119], ["C", 0.8318, 0.499, 0.0113], ["C", 0.9974, 0.8306, 0.0109], ["C", 0.0055, 0.3348, 0.01], ["Si", 0.1662, 0.6665, 0.0467], ["Si", 0.3324, 0.9981, 0.0483], ["Si", 0.164, 0.1652, 0.0482], ["Si", 0.3317, 0.5009, 0.0484], ["Si", 0.4999, 0.834, 0.0469], ["Si", 0.5013, 0.3335, 0.0493], ["Si", 0.6676, 0.6687, 0.0481], ["Si", 0.833, 0.9999, 0.0468], ["Si", 0.6684, 0.1671, 0.0473], ["Si", 0.8343, 0.4998, 0.0469], ["Si", 0.999, 0.8318, 0.0467], ["Si", 0.0012, 0.3338, 0.0464], ["C", 0.1667, 0.5, 0.0595], ["C", 0.3333, 0.8333, 0.0595], ["C", 0.1667, 1.0, 0.0595], ["C", 0.3333, 0.3333, 0.0595], ["C", 0.5, 0.6667, 0.0595], ["C", 0.5, 0.1667, 0.0595], ["C", 0.6667, 0.5, 0.0595], ["C", 0.8333, 0.8333, 0.0595], ["C", 0.6667, 1.0, 0.0595], ["C", 0.8333, 0.3333, 0.0595], ["C", 0.0, 0.6667, 0.0595], ["C", 0.0, 0.1667, 0.0595], ["Si", 0.1667, 0.5, 0.0954], ["Si", 0.3333, 0.8333, 0.0954], ["Si", 0.1667, 1.0, 0.0954], ["Si", 0.3333, 0.3333, 0.0954], ["Si", 0.5, 0.6667, 0.0954], ["Si", 0.5, 0.1667, 0.0954], ["Si", 0.6667, 0.5, 0.0954], ["Si", 0.8333, 0.8333, 0.0954], ["Si", 0.6667, 1.0, 0.0954], ["Si", 0.8333, 0.3333, 0.0954], ["Si", 0.0, 0.6667, 0.0954], ["Si", 0.0, 0.1667, 0.0954], ["C", 0.1667, 0.6667, 0.1073], ["C", 0.3333, 0.0, 0.1073], ["C", 0.1667, 0.1667, 0.1073], ["C", 0.3333, 0.5, 0.1073], ["C", 0.5, 0.8333, 0.1073], ["C", 0.5, 0.3333, 0.1073], ["C", 0.6667, 0.6667, 0.1073], ["C", 0.8333, 0.0, 0.1073], ["C", 0.6667, 0.1667, 0.1073], ["C", 0.8333, 0.5, 0.1073], ["C", 0.0, 0.8333, 0.1073], ["C", 0.0, 0.3333, 0.1073], ["Si", 0.1667, 0.6667, 0.1431], ["Si", 0.3333, 0.0, 0.1431], ["Si", 0.1667, 0.1667, 0.1431], ["Si", 0.3333, 0.5, 0.1431], ["Si", 0.5, 0.8333, 0.1431], ["Si", 0.5, 0.3333, 0.1431], ["Si", 0.6667, 0.6667, 0.1431], ["Si", 0.8333, 0.0, 0.1431], ["Si", 0.6667, 0.1667, 0.1431], ["Si", 0.8333, 0.5, 0.1431], ["Si", 0.0, 0.8333, 0.1431], ["Si", 0.0, 0.3333, 0.1431], ["C", 1.0, 0.5, 0.1549], ["C", 0.1667, 0.8333, 0.1549], ["C", 0.0, 0.0, 0.1549], ["C", 0.1667, 0.3333, 0.1549], ["C", 0.3333, 0.6667, 0.1549], ["C", 0.3333, 0.1667, 0.1549], ["C", 0.5, 0.5, 0.1549], ["C", 0.6667, 0.8333, 0.1549], ["C", 0.5, 1.0, 0.1549], ["C", 0.6667, 0.3333, 0.1549], ["C", 0.8333, 0.6667, 0.1549], ["C", 0.8333, 0.1667, 0.1549], ["Si", 1.0, 0.5, 0.1907], ["Si", 0.1667, 0.8333, 0.1907], ["Si", 0.0, 0.0, 0.1907], ["Si", 0.1667, 0.3333, 0.1907], ["Si", 0.3333, 0.6667, 0.1907], ["Si", 0.3333, 0.1667, 0.1907], ["Si", 0.5, 0.5, 0.1907], ["Si", 0.6667, 0.8333, 0.1907], ["Si", 0.5, 1.0, 0.1907], ["Si", 0.6667, 0.3333, 0.1907], ["Si", 0.8333, 0.6667, 0.1907], ["Si", 0.8333, 0.1667, 0.1907], ["C", 0.1667, 0.6667, 0.2027], ["C", 0.3333, 0.0, 0.2027], ["C", 0.1667, 0.1667, 0.2027], ["C", 0.3333, 0.5, 0.2027], ["C", 0.5, 0.8333, 0.2027], ["C", 0.5, 0.3333, 0.2027], ["C", 0.6667, 0.6667, 0.2027], ["C", 0.8333, 0.0, 0.2027], ["C", 0.6667, 0.1667, 0.2027], ["C", 0.8333, 0.5, 0.2027], ["C", 0.0, 0.8333, 0.2027], ["C", 0.0, 0.3333, 0.2027], ["H", 0.1667, 0.6667, 0.2229], ["H", 0.3333, 0.0, 0.2229], ["H", 0.1667, 0.1667, 0.2229], ["H", 0.3333, 0.5, 0.2229], ["H", 0.5, 0.8333, 0.2229], ["H", 0.5, 0.3333, 0.2229], ["H", 0.6667, 0.6667, 0.2229], ["H", 0.8333, 0.0, 0.2229], ["H", 0.6667, 0.1667, 0.2229], ["H", 0.8333, 0.5, 0.2229], ["H", 0.0, 0.8333, 0.2229], ["H", 0.0, 0.3333, 0.2229], ["Ba", 0.7171, 0.3623, 0.6528], ["O", 0.4519, 0.4905, 0.5501], ["Ba", 0.6342, 0.2708, 0.8832], ["O", 0.1985, 0.1413, 0.7245], ["O", 0.8589, 0.4632, 0.7595], ["Ba", 0.0063, 0.2412, 0.8581], ["Ba", 0.0047, 0.2517, 0.6324], ["N", 0.7429, 0.6479, 0.7884], ["O", 0.659, 0.3321, 0.5513], ["O", 0.2828, 0.9025, 0.608], ["Ba", 0.9678, 0.084, 0.6999], ["Ba", 0.1469, 0.586, 0.753], ["Ga", 0.8882, 0.6187, 0.7788], ["O", 0.8262, 0.1725, 0.968], ["Ba", 0.2684, 0.1056, 0.9499], ["Ba", 0.6318, 0.635, 0.5848], ["O", 0.8791, 0.0117, 0.5984], ["O", 0.5966, 0.6479, 0.8599], ["N", 0.6543, 0.7, 0.6863], ["O", 0.2398, 0.9614, 0.916], ["O", 0.5553, 0.3678, 0.8323], ["Ba", 0.6002, 0.7708, 0.7707], ["Ba", 0.8285, 0.9778, 0.93], ["Ba", 0.6707, 0.9655, 0.6325], ["O", 0.0716, 0.3812, 0.7186], ["O", 0.4944, 0.9962, 0.5507], ["Ba", 0.3939, 0.4994, 0.8168], ["O", 0.0085, 0.0067, 0.9676], ["Ga", 0.0291, 0.4358, 0.6869], ["O", 0.2403, 0.222, 0.8449], ["Ba", 0.0675, 0.3818, 0.9352], ["O", 0.4505, 0.2765, 0.6642], ["Ba", 0.7769, 0.2389, 0.7271], ["Ba", 0.4599, 0.7821, 0.8629], ["O", 0.5982, 0.4798, 0.9053], ["O", 0.51, 0.9019, 0.6766], ["O", 0.5005, 0.0184, 0.9691], ["O", 0.984, 0.0398, 0.6543], ["N", 0.6603, 0.838, 0.5534], ["Ba", 0.3567, 0.7601, 0.5748], ["Ga", 0.6681, 0.6699, 0.8927], ["Ga", 0.6652, 0.1715, 0.9534], ["O", 0.1822, 0.4728, 0.6648], ["Ba", 0.0351, 0.8554, 0.5841], ["O", 0.3156, 0.1646, 0.5506], ["O", 0.2216, 0.5168, 0.858], ["Ga", 0.3879, 0.1875, 0.8321], ["Ba", 0.19, 0.2931, 0.5693], ["O", 0.8675, 0.2555, 0.6774], ["Ba", 0.2771, 0.8493, 0.8178], ["O", 0.4091, 0.5072, 0.7649], ["O", 0.997, 0.0158, 0.55], ["N", 0.953, 0.5671, 0.6884], ["Ba", 0.4247, 0.5015, 0.6485], ["Ba", 0.7948, 0.6, 0.8391], ["Ga", 0.6079, 0.8371, 0.6964], ["Ba", 0.3303, 0.4004, 0.7195], ["O", 0.8547, 0.1764, 0.5506], ["Ba", 0.3474, 0.3925, 0.8829], ["O", 0.693, 0.9522, 0.7251], ["O", 0.4586, 0.7592, 0.8137], ["O", 0.9927, 0.5068, 0.9675], ["O", 0.6683, 0.1325, 0.9208], ["O", 0.1497, 0.6082, 0.9065], ["O", 0.6415, 0.3172, 0.9684], ["Ba", 0.482, 0.1496, 0.5846], ["Ba", 0.5491, 0.3521, 0.7752], ["Ga", 0.0872, 0.5693, 0.8728], ["O", 0.3381, 0.6486, 0.9681], ["O", 0.2581, 0.3037, 0.6125], ["O", 0.0633, 0.5008, 0.5497], ["Ba", 0.1326, 0.9614, 0.876], ["O", 0.8607, 0.7947, 0.8985], ["O", 0.1803, 0.8466, 0.9684], ["O", 0.7215, 0.2229, 0.6156], ["O", 0.174, 0.821, 0.55], ["O", 0.3443, 0.113, 0.7992], ["O", 0.6602, 0.8318, 0.968], ["O", 0.1611, 0.8775, 0.6729], ["Ba", 0.3882, 0.0745, 0.7023], ["O", 0.5584, 0.7367, 0.9105], ["O", 0.84, 0.6625, 0.5525], ["O", 0.8026, 0.6544, 0.9683], ["Ba", 0.3799, 0.8249, 0.9318], ["O", 0.4067, 0.0622, 0.8546], ["Ba", 0.151, 0.9797, 0.7618], ["Ba", 0.7478, 0.5671, 0.7189], ["Ba", 0.8842, 0.765, 0.6547], ["Ga", 0.102, 0.7472, 0.7001], ["O", 0.2164, 0.3331, 0.9687], ["Ba", 0.2828, 0.7491, 0.648], ["Ga", 0.8207, 0.0013, 0.566], ["O", 0.8188, 0.6062, 0.6151], ["O", 0.9013, 0.4056, 0.8693], ["O", 0.0927, 0.722, 0.8555], ["O", 0.0766, 0.7249, 0.7871], ["O", 0.4768, 0.7192, 0.6165], ["O", 0.5758, 0.3054, 0.7278], ["Ba", 0.8598, 0.439, 0.582], ["Ba", 0.5448, 0.5753, 0.9492], ["N", 0.1881, 0.8159, 0.7304], ["Ba", 0.9856, 0.6962, 0.933], ["Ba", 0.2434, 0.0901, 0.6397], ["O", 0.0824, 0.207, 0.9003]]}, "definitions": "The barrier for holes is the channel's valence edge less the insulator's, and that for electrons is the insulator's conduction edge less the channel's. By our own rule, the glass's valence edge passes over one filled level for every 20 anions, which in oxides usually puts it 0.2 to 0.7 eV under the highest, and with nitrogen can put it further. Its conduction edge passes over up to as many empty levels that are spread over fewer than ten atoms.", "run_times": ["r²SCAN and HSE06 on the channel's crystal (8 atoms): 8 s on 16 vCPUs (Intel Xeon).", "melt, quench and vibrations of the glass with PET-MAD, 6 runs (94 atoms): 1,491 to 1,587 s each on 4 vCPUs (AMD EPYC).", "r²SCAN relaxation of the glass in the DFT code, 6 runs (94 atoms): 520 to 1,796 s each on 16 vCPUs (Intel Xeon).", "levels of the glass in the DFT code, once with HSE06 and twice with dielectric-dependent PBE0, 6 runs (94 atoms): 467 to 1,024 s each on 16 vCPUs (Intel Xeon).", "melt and quench of the insulator on the channel with PET-MAD, 10 runs (272 atoms): 1,124 to 1,626 s each on 16 vCPUs (AMD EPYC).", "r²SCAN relaxation of the stack in the DFT code, 10 runs (368 atoms): 373 to 960 s each on 16 vCPUs (Intel Xeon)."]}